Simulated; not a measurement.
{"material": "amorphous Co₇₉P₁₁Nb₁₀", "nominal_atomic_percent": {"Co": 79.0, "Nb": 10.0, "P": 11.0}, "how_its_cells_were_made": "The learned potential PET-OMat-S 1.0 cooled 4 melts of about 100 atoms (starting temperature 1900 to 2100 K) at 20 to 23 K/ps, with its pressure corrected to DFT's, to 45% of their starting temperature, and then to 300 K in a few ps. VASP, in r²SCAN at one k-point, with collinear spin from a ferromagnetic start, then relaxed each glass's atoms and volume at 0 K. So fast a quench leaves more disorder than a real glass has, and the composition may really crystallise or unmix.", "cell": "Number 2 of 4. One cell's values scatter about the glass's.", "atoms_in_the_cell": {"Co": 79, "Nb": 10, "P": 11}, "structure": {"method": "A learned potential's quench, relaxed in r²SCAN by VASP.", "cubic_cell_side_angstrom": 10.497, "positions_angstrom": {"Co": [[0.11, 8.93, 6.4], [7.06, 10.04, 3.52], [7.83, 6.47, 1.54], [6.02, 10.21, 9.86], [5.18, 6.93, 2.12], [3.46, 0.1, 6.81], [2.13, 0.05, 0.75], [0.5, 0.92, 2.22], [3.87, 4.02, 6.49], [2.99, 8.44, 2.35], [8.38, 9.55, 9.89], [10.1, 0.76, 0.09], [0.54, 2.34, 4.52], [6.82, 6.89, 6.31], [5.93, 3.12, 5.04], [9.1, 0.7, 3.58], [7.15, 0.99, 5.31], [6.56, 8.54, 8.07], [10.04, 5.06, 1.41], [3.16, 6.05, 3.06], [4.5, 3.12, 8.78], [9.89, 0.12, 8.18], [1.94, 9.71, 8.58], [8.4, 5.15, 7.42], [7.46, 4.87, 5.28], [2.77, 5.86, 5.4], [3.92, 9.08, 0.21], [5.41, 7.49, 10.07], [8.13, 9.13, 5.96], [7.51, 3.88, 1.44], [2.23, 4.55, 1.46], [4.99, 1.13, 4.26], [9.55, 8.99, 4.19], [3.06, 2.25, 0.58], [1.76, 8.13, 0.14], [1.54, 1.45, 9.26], [7.7, 2.7, 6.94], [6.54, 8.86, 1.29], [8.81, 5.34, 9.86], [2.41, 5.71, 7.73], [9.74, 7.11, 2.86], [3.3, 7.55, 8.9], [8.8, 9.07, 1.9], [8.68, 4.99, 3.39], [9.45, 2.8, 2.4], [5.21, 1.75, 6.74], [0.9, 7.51, 8.45], [8.56, 2.76, 4.63], [4.45, 5.47, 8.93], [7.44, 0.18, 7.56], [4.61, 6.58, 6.88], [1.12, 1.02, 6.83], [9.16, 6.76, 5.28], [3.0, 1.85, 5.34], [7.13, 3.8, 9.17], [5.9, 5.27, 0.42], [0.62, 6.38, 6.3], [0.63, 9.1, 2.12], [3.45, 6.45, 0.55], [1.49, 3.74, 6.37], [2.15, 3.83, 9.14], [9.84, 7.43, 0.31], [6.91, 2.13, 3.05], [3.44, 9.84, 4.32], [6.68, 6.16, 8.67], [6.03, 4.5, 7.15], [1.06, 5.71, 10.13], [5.1, 5.33, 4.69], [0.65, 2.99, 0.42], [2.79, 1.42, 3.06], [1.36, 7.72, 4.24], [9.45, 0.84, 5.96], [8.13, 1.54, 9.33], [5.78, 2.37, 0.34], [9.78, 4.2, 5.87], [4.28, 7.53, 4.58], [2.89, 3.82, 4.15], [3.91, 0.77, 9.32], [1.28, 6.73, 1.88]], "Nb": [[10.1, 2.82, 8.31], [1.19, 10.36, 4.51], [5.54, 9.41, 5.88], [4.73, 0.48, 1.74], [4.71, 3.45, 2.53], [7.77, 0.82, 1.2], [8.98, 7.64, 7.97], [2.59, 8.29, 6.47], [0.69, 5.09, 3.91], [7.19, 7.51, 3.84]], "P": [[1.36, 2.95, 2.54], [4.02, 4.18, 0.2], [6.09, 1.64, 8.73], [7.63, 7.53, 10.17], [0.07, 5.34, 8.17], [9.02, 3.08, 0.11], [4.46, 9.3, 8.32], [2.88, 2.2, 7.61], [6.46, 5.22, 2.89], [0.08, 9.23, 9.75], [5.18, 8.95, 3.17]]}}, "density": {"method": "The volume that VASP's r²SCAN gave after the learned potential's quench.", "known_error": "Against 31 measured amorphous metals it was 3% high on average, and its root-mean-square error in a change was 9%.", "g_per_cm3": 8.51}}